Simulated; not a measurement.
{"formula": "Na2MgH4", "space_group": "I4_1/acd", "property": "effective masses", "method": {"name": "r²SCAN without spin–orbit coupling or phonons, as the bare bands' conductivity masses, averaged over each edge's carriers at 300 K", "program": "The DFT code and BoltzTraP2 26.3.1", "known_error": "In our tests against HSE06 with spin–orbit coupling, r²SCAN's mean masses were 8% off for the electrons of 12 semiconductors and 13% off for the holes of nine, which were mostly too light."}, "notes": ["A carrier's mass is the harmonic mean over directions.", "The distance to the next band is the least at one k-point, among the states within 0.1 eV of the edge.", "Coordinates of k are in the reciprocal axes of the conventional cell.", "The remaining notes are on the crystal's structure and ground state.", "The gap in r²SCAN is typically 20 to 30% too narrow, by our tests."], "structure": {"origin_choice": 2, "cell": {"a": 5.261, "c": 24.54}, "sites": [["Na", "16d", 0, 0.25, 0.0492], ["Mg", "8a", 0, 0.25, 0.375], ["H", "16d", 0, 0.25, 0.2935], ["H", "16f", 0.1938, 0.4438, 0.125]], "relaxed_in": "r²SCAN", "starting_structure": "a calculated one from the Alexandria database"}, "values": {"electron_mass_mₑ": 0.62, "electron_masses_by_direction_mₑ": {"in the ab plane": 0.57, "along c": 0.76}, "electron_density_of_states_mass_mₑ": 1.7, "effective_density_of_conduction_states_at_300_K_per_cm3": 5.7e+19, "conduction_bottom_at": "near k = (0.44, 0.44, 0)", "distance_to_the_next_conduction_band_eV": 0.0, "hole_mass_mₑ": 1.1, "hole_masses_by_direction_mₑ": {"in the ab plane": 1.5, "along c": 0.74}, "hole_density_of_states_mass_mₑ": 2.9, "effective_density_of_valence_states_at_300_K_per_cm3": 1.3e+20, "valence_top_at": "near k = (0.31, 0.31, 0)", "distance_to_the_next_valence_band_eV": 0.19}, "ground_state": {"method": "r²SCAN", "program": "dft", "energy_above_hull_meV_per_atom": 9, "magnetic_order": "none"}, "run_times": {"this_property": ["r²SCAN single point with band energies, 6 runs (28 atoms, 25 k-points): from 8 s (bands at 252 k-points) to 30 s (bands at 320 k-points) on 16 vCPUs, summing to 1.9 min.", "r²SCAN single point with band energies (28 atoms, 25 k-points, bands at 1 k-point): 6 s on 4 vCPUs (Intel Xeon).", "BoltzTraP2, band interpolation and Boltzmann transport (28 atoms, 8 bands, 677 irreducible k-points): 20 s on 4 vCPUs (AMD EPYC).", "Together these used 32 vCPU-minutes."]}}